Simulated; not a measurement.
{"formula": "InSn2I5", "space_group": "I4/mcm", "property": "effective masses", "method": {"name": "r²SCAN+rVV10 without spin–orbit coupling or phonons, as the bare bands' conductivity masses, averaged over each edge's carriers at 300 K", "program": "The DFT code and BoltzTraP2 26.3.1", "known_error": "In our tests against HSE06 with spin–orbit coupling, r²SCAN's mean masses were 8% off for the electrons of 12 semiconductors and 13% off for the holes of nine, which were mostly too light."}, "notes": ["A carrier's mass is the harmonic mean over directions.", "The distance to the next band is the least at one k-point, among the states within 0.1 eV of the edge.", "Spin–orbit coupling on its heavy atoms can change the masses markedly.", "Values are capped at 50 mₑ. A heavier mass is only rough, and the interpolation's noise can make it far too light.", "Coordinates of k are in the reciprocal axes of the conventional cell.", "The remaining notes are on the crystal's structure and ground state.", "The gap of a halide in r²SCAN+rVV10 is typically 25 to 35% too narrow, by our tests.", "With spin–orbit coupling a gap in r²SCAN+rVV10 is usually too narrow, so it needn't be nearer the real one than the gap without."], "structure": {"cell": {"a": 8.766, "c": 15.226}, "sites": [["In", "4a", 0, 0, 0.25], ["Sn", "8h", 0.1724, 0.6724, 0], ["I", "4c", 0, 0, 0], ["I", "16l", 0.159, 0.659, 0.3584]], "relaxed_in": "r²SCAN+rVV10", "starting_structure": "a calculated one from the Materials Project"}, "values": {"electron_mass_mₑ": 0.33, "electron_masses_by_direction_mₑ": {"in the ab plane": 0.22, "along c": "over 50"}, "electron_density_of_states_mass_mₑ": 0.88, "effective_density_of_conduction_states_at_300_K_per_cm3": 2.1e+19, "conduction_bottom_at": "zone-boundary point k = (0, 0, 1)", "distance_to_the_next_conduction_band_eV": 0.61, "hole_mass_mₑ": 0.72, "hole_masses_by_direction_mₑ": {"in the ab plane": 0.68, "along c": 0.81}, "hole_density_of_states_mass_mₑ": 2.3, "effective_density_of_valence_states_at_300_K_per_cm3": 8.8e+19, "valence_top_at": "near k = (0.63, 0.01, 0)", "distance_to_the_next_valence_band_eV": 0.1}, "ground_state": {"method": "r²SCAN+rVV10", "program": "dft", "energy_above_hull_meV_per_atom": 12, "magnetic_order": "none"}, "notes_on_the_results": {"notes": ["Electrons, whose edge lies at the zone-boundary point k = (0, 0, 1): 0.22 mₑ in the ab plane and 82 along c, with a harmonic mean of 0.33. Their density-of-states mass, with all bands and valleys, is 0.88 mₑ. At the edge's own wavevector, the next band lies 1.02 eV higher. Among the states within 0.1 eV of the edge, that vertical distance falls to about 0.61 eV."]}, "run_times": {"this_property": ["r²SCAN+rVV10 single point with band energies, 6 runs (16 atoms, 16 k-points): from 12 s (bands at 18 k-points) to 85 s (bands at 320 k-points) on 16 vCPUs (AMD EPYC), summing to 4.5 min.", "r²SCAN+rVV10 single point with band energies (16 atoms, 16 k-points, bands at 1 k-point): 16 s on 4 vCPUs (AMD EPYC).", "BoltzTraP2, band interpolation and Boltzmann transport (16 atoms, 6 bands, 593 irreducible k-points): 8 s on 4 vCPUs (Intel Xeon).", "Together these used 73 vCPU-minutes."]}}